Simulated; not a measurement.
{"material": "amorphous Zr₇₇Nb₂₃ oxide", "family": "optical oxide films and glasses", "design": {"base": "Zr", "second": "Nb", "second_percent": 23, "third": null, "third_percent": 0, "fourth": null, "fourth_percent": 0}, "nominal_atomic_percent": {"Nb": 7.38, "O": 67.9, "Zr": 24.72}, "method": "One cell of this glass, which learned potentials quenched from the melt and DFT then relaxed. One cell's values scatter about the glass's. Springs kept the hot anions from pairing. So fast a quench leaves more disorder than a real glass has, and the composition may really crystallise or unmix. VASP then calculated the cells in r²SCAN+rVV10 at one k-point, without spin. A cell counts as relaxed if no force is over 0.15 eV/Å. A learned potential proposes how the ions follow a strain or a field, and directions in which it slides are pinned. That can leave one cell's modulus a fifth too high. The moduli are Voigt's averages, an upper bound. Neighbours are counted within 1.32 times the cation's usual distance to its three nearest anions, and their means are over the cations. The mean bond length averages each kind of bond's median. The formation energy is from the elements' crystals and molecules, whose runs had their own cutoff and k-meshes, with no correction. The electrons' responses are plain r²SCAN's. The spectrum is of independent electrons on a finer mesh, with the empty bands raised by HSE06's shift. Tauc's line is fitted where α is 30,000 to 200,000 per cm, and no gap is given where it ends well below the cells' lowest transitions. The index is at 633 nm, from ε∞ in a finite field, with that spectrum's dispersion.", "check_against_measurements": {"summary": "Against measurements on dense films and bulk glasses of oxides and oxynitrides, this method's mean error, and its root-mean-square error in a change, were: density 1% low and 5% (45 cases); Young's modulus 18% low and 21% (29 cases); index 1% high and 3% (34 cases); dielectric constant κ 3% low and 37% (76 cases); Tauc gap 13% low and 23% (31 cases, and 1 with no value). Over amorphous materials of all sorts, they were 1% high and 2% for 50 bond lengths, and 1% high and 13% for 53 coordination numbers. No formation energy or thermal conductivity was compared.", "properties": {"density": {"bar": "met", "least_change_taken_as_resolved": "12%"}, "Young's modulus": {"bar": "missed, with an error in a change of 21% (23% among films), against a bar of 11% and 64% for predicting no change", "least_change_taken_as_resolved": "26%"}, "refractive index": {"bar": "missed, with an error in a change of 4.1% among films, against a bar of 3.5% and 19% for predicting no change", "least_change_taken_as_resolved": "7%"}, "dielectric constant κ": {"bar": "missed, with an error in a change of 37% (45% among films), against a bar of 15% and 90% for predicting no change", "least_change_taken_as_resolved": "57%"}, "Tauc gap": {"bar": "missed, with an error in a change of 23%, against a bar of 9% and 39% for predicting no change", "least_change_taken_as_resolved": "26%"}, "mean bond length": {"bar": "missed, with an error in a change of 2.7% among films, against a bar of 2% and 22% for predicting no change", "least_change_taken_as_resolved": "4%"}, "mean coordination number": {"bar": "missed, with an error in a change of 13% (15% among films), against a bar of 10% and 69% for predicting no change", "least_change_taken_as_resolved": "17%"}}}, "known_limit": "In the comparison with measurements, five of nine films with much La or Zr had a calculated κ of 1.6 to 1.8 times the measured one, though two of LaLuO₃ had a third too little. So a rise in κ that comes from adding either may not be real.", "atoms_in_the_cell": {"Nb": 8, "O": 70, "Zr": 25}, "density_g_per_cm3": 5.112, "youngs_modulus_gpa": 118.619, "mean_coordination": 6.182, "mean_bond_length_angstrom": 2.09, "formation_energy_ev_per_atom": -3.442, "static_dielectric_constant": 21.21, "refractive_index": 2.169, "tauc_gap_ev": 4.558, "bulk_modulus_gpa": 110.614, "shear_modulus_gpa": 44.888, "electronic_dielectric_constant": 4.52, "hse06_gap_between_levels_at_gamma_ev": 4.431, "failures": [], "structure_from_the_learned_potential": {"cubic_cell_side_angstrom": 11.04, "positions_angstrom": {"Nb": [[9.212, 8.128, 0.138], [3.404, 7.784, 8.279], [3.683, 4.105, 4.381], [5.965, 6.736, 0.028], [3.718, 0.608, 1.831], [9.315, 9.985, 3.301], [10.745, 0.939, 8.058], [7.277, 3.931, 4.371]], "O": [[6.192, 4.801, 7.262], [3.249, 4.25, 10.155], [2.169, 4.127, 5.447], [10.988, 2.26, 9.408], [0.315, 2.673, 3.931], [9.155, 3.931, 4.214], [3.543, 2.187, 1.015], [6.515, 5.343, 9.916], [0.978, 7.734, 4.331], [9.761, 8.025, 9.265], [0.724, 10.624, 8.861], [10.1, 10.224, 6.643], [10.488, 7.534, 6.559], [7.529, 5.874, 4.788], [7.969, 10.962, 4.429], [5.655, 2.859, 9.036], [3.899, 9.721, 3.624], [6.364, 1.071, 0.432], [4.323, 6.687, 9.643], [1.13, 5.235, 7.729], [5.426, 4.768, 4.805], [9.441, 4.749, 6.634], [9.794, 1.796, 6.334], [10.002, 8.87, 1.824], [9.633, 0.842, 2.393], [2.56, 1.595, 9.556], [1.683, 0.13, 1.024], [8.342, 9.685, 10.839], [1.246, 5.398, 1.986], [6.192, 10.771, 9.45], [2.527, 0.998, 3.372], [2.429, 8.018, 1.878], [0.049, 10.41, 3.868], [1.02, 2.285, 7.14], [3.334, 6.231, 4.341], [5.61, 8.727, 1.897], [5.487, 10.598, 5.5], [0.193, 5.31, 4.913], [1.958, 10.66, 5.898], [5.17, 8.262, 7.236], [4.132, 0.777, 7.132], [7.838, 7.002, 0.662], [8.364, 3.233, 8.926], [6.947, 3.133, 2.74], [10.972, 7.137, 0.257], [9.375, 4.201, 1.274], [7.062, 2.564, 5.61], [3.881, 6.141, 7.127], [5.678, 7.887, 4.441], [7.479, 9.791, 7.056], [4.243, 2.356, 5.028], [0.7, 2.828, 1.368], [3.632, 9.642, 8.772], [4.822, 6.284, 1.431], [4.096, 10.478, 0.349], [9.072, 8.526, 4.454], [3.602, 3.547, 7.638], [6.658, 1.117, 7.517], [8.971, 0.617, 8.537], [2.144, 8.053, 6.721], [1.833, 7.635, 9.326], [0.76, 4.542, 10.297], [9.448, 5.461, 9.538], [5.376, 0.605, 2.796], [7.765, 7.007, 7.102], [3.415, 4.02, 2.616], [7.562, 10.336, 2.145], [9.979, 6.313, 3.023], [6.049, 8.361, 10.231], [8.594, 1.99, 0.1]], "Zr": [[8.097, 5.011, 8.06], [8.184, 0.6, 6.327], [10.985, 3.423, 5.793], [4.73, 4.816, 8.835], [6.245, 10.005, 0.357], [1.852, 6.24, 5.778], [0.625, 1.111, 2.537], [2.33, 3.956, 0.882], [5.461, 10.263, 7.661], [7.712, 1.469, 1.836], [5.219, 2.456, 6.957], [2.378, 10.844, 10.073], [0.649, 9.249, 5.653], [6.071, 9.833, 3.719], [3.586, 0.292, 5.077], [4.066, 7.663, 2.868], [5.859, 6.665, 6.043], [1.858, 3.344, 8.734], [7.153, 1.599, 9.583], [0.616, 7.356, 2.215], [9.774, 3.597, 10.479], [9.006, 8.609, 7.503], [9.477, 6.416, 5.007], [0.291, 6.348, 9.314], [10.652, 4.332, 2.72]]}}, "structure_relaxed_by_dft": {"cubic_cell_side_angstrom": 11.042, "positions_angstrom": {"Nb": [[9.188, 8.159, 0.139], [3.409, 7.781, 8.249], [3.639, 4.103, 4.434], [5.901, 6.8, 0.036], [3.693, 0.722, 1.781], [9.254, 9.958, 3.295], [10.807, 0.897, 7.922], [7.236, 3.914, 4.399]], "O": [[6.221, 4.82, 7.269], [3.227, 4.307, 10.119], [2.126, 4.136, 5.499], [11.002, 2.325, 9.24], [0.333, 2.677, 3.895], [9.121, 3.835, 4.181], [3.63, 2.323, 0.988], [6.523, 5.414, 9.918], [0.962, 7.677, 4.299], [9.756, 8.014, 9.254], [0.729, 10.65, 8.88], [10.16, 10.205, 6.644], [10.554, 7.485, 6.55], [7.538, 5.839, 4.793], [7.971, 10.849, 4.498], [5.675, 2.884, 9.056], [3.813, 9.549, 3.912], [6.59, 1.181, 0.573], [4.342, 6.724, 9.652], [1.099, 5.231, 7.711], [5.406, 4.746, 4.859], [9.43, 4.735, 6.62], [9.819, 1.752, 6.219], [10.031, 8.85, 1.813], [9.596, 0.835, 2.435], [2.548, 1.645, 9.57], [1.731, 0.2, 1.006], [8.341, 9.717, 10.821], [1.187, 5.39, 1.959], [6.168, 10.839, 9.546], [2.518, 0.963, 3.369], [2.387, 8.034, 1.869], [0.064, 10.4, 3.811], [1.051, 2.263, 7.067], [3.323, 6.214, 4.404], [5.437, 8.829, 1.937], [5.533, 10.635, 5.559], [0.157, 5.273, 4.833], [1.896, 10.715, 5.916], [5.195, 8.265, 7.238], [4.113, 0.751, 7.172], [7.802, 7.057, 0.662], [8.366, 3.268, 8.913], [6.835, 3.222, 2.756], [10.952, 7.126, 0.235], [9.211, 3.778, 1.352], [7.048, 2.503, 5.623], [3.883, 6.143, 7.156], [5.764, 7.845, 4.433], [7.518, 9.813, 7.145], [4.211, 2.339, 5.05], [0.685, 2.827, 1.34], [3.654, 9.638, 8.777], [4.791, 6.313, 1.452], [4.141, 10.62, 0.314], [9.174, 8.492, 4.489], [3.624, 3.564, 7.625], [6.638, 1.105, 7.571], [9.016, 0.678, 8.432], [2.166, 8.072, 6.685], [1.841, 7.637, 9.304], [0.763, 4.543, 10.289], [9.464, 5.448, 9.568], [5.215, 0.471, 2.872], [7.796, 7.02, 7.071], [3.269, 4.001, 2.693], [7.602, 10.044, 2.229], [9.909, 6.237, 2.956], [6.004, 8.464, 10.32], [8.861, 1.814, 10.881]], "Zr": [[8.102, 5.058, 8.079], [8.145, 0.632, 6.329], [10.959, 3.42, 5.785], [4.756, 4.82, 8.857], [6.272, 10.099, 0.47], [1.778, 6.239, 5.794], [0.635, 1.08, 2.569], [2.312, 3.982, 0.86], [5.483, 10.259, 7.725], [8.084, 1.952, 1.669], [5.199, 2.427, 6.975], [2.416, 10.87, 10.04], [0.659, 9.252, 5.578], [6.073, 9.793, 3.782], [3.587, 0.254, 5.094], [3.996, 7.691, 2.931], [5.862, 6.65, 6.047], [1.86, 3.372, 8.686], [7.198, 1.589, 9.569], [0.578, 7.35, 2.201], [9.852, 3.552, 10.392], [9.049, 8.605, 7.481], [9.472, 6.413, 4.982], [0.283, 6.386, 9.323], [10.639, 4.288, 2.725]]}}, "run_times": ["melt and quench on the learned potential PET-MAD-S 1.6 (with VASP's single points, to correct its pressure), 6 runs (96 to 103 atoms): 3,291 to 3,899 s each on 4 vCPUs (Intel Xeon).", "r²SCAN+rVV10 relaxation in VASP, 6 runs (96 to 103 atoms): 432 to 1,715 s each on 16 vCPUs (AMD EPYC, Intel Xeon).", "r²SCAN response to a field in VASP, 4 runs (96 to 103 atoms): 1,439 to 2,934 s each on 16 vCPUs (AMD EPYC, Intel Xeon).", "r²SCAN+rVV10 force constants in VASP, 4 runs (96 to 103 atoms): 438 to 722 s each on 16 vCPUs (AMD EPYC, Intel Xeon).", "r²SCAN+rVV10 elastic constants in VASP, 6 runs (96 to 103 atoms): 665 to 2,052 s each on 16 vCPUs (AMD EPYC, Intel Xeon).", "HSE06 levels in VASP, 4 runs (96 to 103 atoms): 177 to 449 s each on 16 vCPUs (AMD EPYC, Intel Xeon).", "r²SCAN optical spectrum in VASP, 4 runs (96 to 103 atoms): 866 to 1,188 s each on 16 vCPUs (AMD EPYC)."]}